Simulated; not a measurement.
{"material": "Ge/Si₀.₃₄₃₇₅Ge₀.₆₅₆₂₅ on Si₀.₁₅₆₂₅Ge₀.₈₄₃₇₅(001)", "family": "junctions of silicon, germanium and tin", "design": {"substrate": "Si0.15625Ge0.84375", "face": "001", "first": "Ge", "second": "Si0.34375Ge0.65625"}, "junction": "Ge/Si₀.₃₄₃₇₅Ge₀.₆₅₆₂₅ on Si₀.₁₅₆₂₅Ge₀.₈₄₃₇₅(001)", "substrate": "Si0.15625Ge0.84375", "face": "001", "method": "VASP. Each layer is strained to the substrate's lattice and relaxed in r²SCAN+rVV10. Its band edges are HSE06's, plus the shift that spin–orbit coupling gives the valence edge in r²SCAN. A superlattice of the two, relaxed in r²SCAN, lines them up. An alloy's conduction edge is the centre of its lowest unfolded valley. Its valence edge comes from the centre of its cell's three top levels, split again by the standard three-band formula, with its parents' calculated splitting under this strain and the cell's own strength of spin–orbit coupling.", "check_against_measurements": {"summary": "Against 19 measured junctions on (001), the barrier for holes missed by 0.10 eV on average, which passed narrowly. Most were measured by only one laboratory each, 17 have pure silicon as one side, and only three differ in tin, by up to 10%. The four barriers for electrons all join silicon to alloys with at most 35% germanium, so those in germanium-rich or tin alloys are unchecked, as are junctions of germanium with its tin alloys, the (110) face and the gaps.", "properties": {"barrier for holes": {"bar": "met", "least_change_taken_as_resolved": "0.2 eV"}, "barrier for electrons": {"bar": "missed, with only four measured junctions against the six needed, though those were 0.05 eV off on average", "least_change_taken_as_resolved": "0.2 eV"}}}, "limits": "The atoms are at rest and the interfaces abrupt. Each layer is taken as coherent and uniform, whether or not it could be grown so. This method's gaps are mostly too small, by up to about 0.3 eV in cubic III–V compounds, 0.5 in cubic II–VI ones and 0.9 in ZnO, so it can close a narrow gap that is really open. Against the centre of the top levels in cells of 256 atoms, in r²SCAN without spin–orbit coupling, an alloy's valence edge was mostly within 0.04 eV, but up to 0.12 too low in alloys of very unlike anions, whose highest, partly localised level lay up to 0.18 above it. The small cell also mixes the valleys, so the conduction edge can lie 0.3 eV above the cell's lowest level, and is then uncertain by about 0.1.", "definition": "A barrier is the step in energy that a carrier meets in passing from the first layer into the second, as the mean of the superlattice's two interfaces. For electrons it is the second layer's conduction edge less the first's, and for holes the first layer's valence edge less the second's.", "barriers_eV": {"HSE06": {"electrons": -0.155, "holes": 0.224}, "HSE06 with spin–orbit coupling": {"electrons": -0.155, "holes": 0.274}}, "alignment_as_calculated": "of type II, with electrons in the second layer and holes in the first, whose edges lie 0.55 eV apart, though its smaller barrier is near enough to zero for the method's error to change the type", "first_layer": {"material": "Ge", "cell": "four atoms", "unstrained_a_by_Vegards_law_A": 5.65, "mean_strain_in_plane_percent": -0.6, "strain_along_growth_axis_percent": 0.48, "mean_tensile_stress_in_plane_GPa": -0.9, "mean_bond_lengths_A": {"Ge–Ge": 2.441}, "band_gap_eV": {"HSE06": 0.806, "HSE06 with spin–orbit coupling": 0.71}, "HSE06_valleys_above_conduction_edge_eV": {"L": [-0.0, -0.0, 0.0, 0.0], "Γ": [0.14], "Δ": [0.17, 0.17, 0.27], "X": [0.37, 0.37, 0.46]}, "r2SCAN_splitting_of_top_two_valence_bands_eV": 0.054, "structure_before_relaxing": {"cell_A": [[3.971, 0.0, 0.0], [0.0, 3.971, 0.0], [0.0, 0.0, 5.682]], "symbols": ["Ge", "Ge", "Ge", "Ge"], "positions_A": [[0.0, 0.0, 0.71], [1.986, 0.0, 2.131], [1.986, 1.986, 3.551], [0.0, 1.986, 4.972]]}, "structure_after_relaxing": {"cell_A": [[3.971, 0.0, 0.0], [0.0, 3.971, 0.0], [0.0, 0.0, 5.677]], "symbols": ["Ge", "Ge", "Ge", "Ge"], "positions_A": [[0.0, -0.0, 0.71], [1.986, 0.0, 2.129], [1.986, 1.986, 3.548], [-0.0, 1.986, 4.968]]}}, "second_layer": {"material": "Si0.34375Ge0.65625", "cell": "one special quasirandom structure of 32 atoms", "unstrained_a_by_Vegards_law_A": 5.575, "mean_strain_in_plane_percent": 0.74, "strain_along_growth_axis_percent": -0.77, "mean_tensile_stress_in_plane_GPa": 1.4, "mean_bond_lengths_A": {"Ge–Ge": 2.446, "Si–Ge": 2.409, "Si–Si": 2.369}, "band_gap_eV": {"HSE06": 0.874, "HSE06 with spin–orbit coupling": 0.828}, "HSE06_valleys_above_conduction_edge_eV": {"Δ": [0.17, 0.17, 0.0], "X": [0.29, 0.28, 0.12], "L": [0.28, 0.26, 0.25, 0.28], "Γ": [0.97]}, "splitting_of_top_two_valence_bands_from_its_parents_under_this_strain_eV": 0.072, "small_cells_own_highest_level_above_the_valence_edge_eV": 0.001, "structure_before_relaxing": {"cell_A": [[7.942, 0.0, 0.0], [0.0, 7.942, 0.0], [0.0, 0.0, 11.073]], "symbols": ["Ge", "Ge", "Ge", "Si", "Si", "Ge", "Ge", "Ge", "Ge", "Ge", "Si", "Ge", "Si", "Si", "Si", "Ge", "Ge", "Ge", "Ge", "Ge", "Si", "Si", "Ge", "Ge", "Ge", "Si", "Si", "Ge", "Ge", "Ge", "Si", "Ge"], "positions_A": [[0.0, 0.0, 0.692], [1.986, 0.0, 2.076], [1.986, 1.986, 3.46], [0.0, 1.986, 4.845], [0.0, 0.0, 6.229], [1.986, 0.0, 7.613], [1.986, 1.986, 8.997], [0.0, 1.986, 10.381], [0.0, 3.971, 0.692], [1.986, 3.971, 2.076], [1.986, 5.957, 3.46], [0.0, 5.957, 4.845], [0.0, 3.971, 6.229], [1.986, 3.971, 7.613], [1.986, 5.957, 8.997], [0.0, 5.957, 10.381], [3.971, 0.0, 0.692], [5.957, 0.0, 2.076], [5.957, 1.986, 3.46], [3.971, 1.986, 4.845], [3.971, 0.0, 6.229], [5.957, 0.0, 7.613], [5.957, 1.986, 8.997], [3.971, 1.986, 10.381], [3.971, 3.971, 0.692], [5.957, 3.971, 2.076], [5.957, 5.957, 3.46], [3.971, 5.957, 4.845], [3.971, 3.971, 6.229], [5.957, 3.971, 7.613], [5.957, 5.957, 8.997], [3.971, 5.957, 10.381]]}, "structure_after_relaxing": {"cell_A": [[7.942, 0.0, 0.0], [0.0, 7.942, 0.0], [0.0, 0.0, 11.064]], "symbols": ["Ge", "Ge", "Ge", "Si", "Si", "Ge", "Ge", "Ge", "Ge", "Ge", "Si", "Ge", "Si", "Si", "Si", "Ge", "Ge", "Ge", "Ge", "Ge", "Si", "Si", "Ge", "Ge", "Ge", "Si", "Si", "Ge", "Ge", "Ge", "Si", "Ge"], "positions_A": [[0.004, -0.017, 0.684], [1.978, -0.029, 2.103], [1.956, 1.977, 3.505], [-0.004, 1.988, 4.902], [-0.028, 0.009, 6.218], [1.981, -0.026, 7.573], [1.981, 2.013, 8.958], [-0.005, 1.988, 10.375], [-0.031, 3.991, 0.709], [1.982, 3.998, 2.11], [1.981, 5.963, 3.483], [-0.003, 5.953, 4.847], [0.024, 3.96, 6.223], [1.955, 3.998, 7.594], [1.977, 5.932, 8.948], [-0.004, 5.956, 10.313], [3.967, -0.014, 0.69], [5.965, -0.028, 2.102], [5.988, 2.013, 3.483], [3.977, 1.962, 4.882], [3.999, -0.016, 6.238], [5.961, -0.027, 7.571], [5.959, 1.955, 8.95], [3.975, 1.992, 10.369], [4.002, 3.986, 0.715], [5.961, 3.999, 2.11], [5.962, 5.932, 3.462], [3.976, 5.981, 4.824], [3.944, 3.987, 6.245], [5.987, 3.997, 7.594], [5.964, 5.984, 8.942], [3.975, 5.951, 10.308]]}}, "superlattice_before_relaxing": {"cell_A": [[7.942, 0.0, 0.0], [0.0, 7.942, 0.0], [0.0, 0.0, 33.629]], "symbols": ["Ge", "Ge", "Ge", "Ge", "Ge", "Ge", "Ge", "Ge", "Ge", "Ge", "Ge", "Ge", "Ge", "Ge", "Ge", "Ge", "Ge", "Ge", "Ge", "Ge", "Ge", "Ge", "Ge", "Ge", "Ge", "Ge", "Ge", "Ge", "Ge", "Ge", "Ge", "Ge", "Ge", "Ge", "Ge", "Ge", "Ge", "Ge", "Ge", "Ge", "Ge", "Ge", "Ge", "Ge", "Ge", "Ge", "Ge", "Ge", "Ge", "Ge", "Ge", "Si", "Si", "Ge", "Ge", "Ge", "Ge", "Ge", "Si", "Ge", "Si", "Si", "Si", "Ge", "Ge", "Ge", "Ge", "Ge", "Si", "Si", "Ge", "Ge", "Ge", "Si", "Si", "Ge", "Ge", "Ge", "Si", "Ge", "Ge", "Ge", "Ge", "Si", "Ge", "Ge", "Si", "Ge", "Ge", "Ge", "Ge", "Ge", "Ge", "Si", "Si", "Ge"], "positions_A": [[7.942, 7.942, 0.71], [1.986, 7.942, 2.129], [1.986, 1.986, 3.548], [7.942, 1.986, 4.968], [7.942, 7.942, 6.387], [1.986, 7.942, 7.806], [1.986, 1.986, 9.226], [7.942, 1.986, 10.645], [7.942, 7.942, 12.064], [1.986, 7.942, 13.484], [1.986, 1.986, 14.903], [7.942, 1.986, 16.322], [7.942, 3.971, 0.71], [1.986, 3.971, 2.129], [1.986, 5.957, 3.548], [7.942, 5.957, 4.968], [7.942, 3.971, 6.387], [1.986, 3.971, 7.806], [1.986, 5.957, 9.226], [7.942, 5.957, 10.645], [7.942, 3.971, 12.064], [1.986, 3.971, 13.484], [1.986, 5.957, 14.903], [7.942, 5.957, 16.322], [3.971, 7.942, 0.71], [5.957, 7.942, 2.129], [5.957, 1.986, 3.548], [3.971, 1.986, 4.968], [3.971, 7.942, 6.387], [5.957, 7.942, 7.806], [5.957, 1.986, 9.226], [3.971, 1.986, 10.645], [3.971, 7.942, 12.064], [5.957, 7.942, 13.484], [5.957, 1.986, 14.903], [3.971, 1.986, 16.322], [3.971, 3.971, 0.71], [5.957, 3.971, 2.129], [5.957, 5.957, 3.548], [3.971, 5.957, 4.968], [3.971, 3.971, 6.387], [5.957, 3.971, 7.806], [5.957, 5.957, 9.226], [3.971, 5.957, 10.645], [3.971, 3.971, 12.064], [5.957, 3.971, 13.484], [5.957, 5.957, 14.903], [3.971, 5.957, 16.322], [0.004, 7.925, 17.716], [1.978, 7.913, 19.135], [1.956, 1.977, 20.537], [7.939, 1.988, 21.934], [7.915, 0.009, 23.25], [1.981, 7.916, 24.605], [1.981, 2.013, 25.99], [7.937, 1.988, 27.407], [7.911, 3.991, 17.741], [1.982, 3.998, 19.142], [1.981, 5.963, 20.515], [7.939, 5.953, 21.879], [0.024, 3.96, 23.255], [1.955, 3.998, 24.626], [1.977, 5.932, 25.98], [7.938, 5.956, 27.345], [3.967, 7.929, 17.722], [5.965, 7.915, 19.134], [5.988, 2.013, 20.515], [3.977, 1.962, 21.913], [3.999, 7.926, 23.27], [5.961, 7.915, 24.603], [5.959, 1.955, 25.982], [3.975, 1.992, 27.401], [4.002, 3.986, 17.747], [5.961, 3.999, 19.142], [5.962, 5.932, 20.494], [3.976, 5.981, 21.855], [3.944, 3.987, 23.277], [5.987, 3.997, 24.625], [5.964, 5.984, 25.974], [3.975, 5.951, 27.34], [0.004, 7.925, 28.78], [1.978, 7.913, 30.2], [1.956, 1.977, 31.602], [7.939, 1.988, 32.998], [7.911, 3.991, 28.806], [1.982, 3.998, 30.206], [1.981, 5.963, 31.58], [7.939, 5.953, 32.943], [3.967, 7.929, 28.786], [5.965, 7.915, 30.199], [5.988, 2.013, 31.579], [3.977, 1.962, 32.978], [4.002, 3.986, 28.811], [5.961, 3.999, 30.206], [5.962, 5.932, 31.558], [3.976, 5.981, 32.92]]}, "superlattice_after_relaxing": {"cell_A": [[7.942, 0.0, 0.0], [0.0, 7.942, 0.0], [0.0, 0.0, 33.629]], "symbols": ["Ge", "Ge", "Ge", "Ge", "Ge", "Ge", "Ge", "Ge", "Ge", "Ge", "Ge", "Ge", "Ge", "Ge", "Ge", "Ge", "Ge", "Ge", "Ge", "Ge", "Ge", "Ge", "Ge", "Ge", "Ge", "Ge", "Ge", "Ge", "Ge", "Ge", "Ge", "Ge", "Ge", "Ge", "Ge", "Ge", "Ge", "Ge", "Ge", "Ge", "Ge", "Ge", "Ge", "Ge", "Ge", "Ge", "Ge", "Ge", "Ge", "Ge", "Ge", "Si", "Si", "Ge", "Ge", "Ge", "Ge", "Ge", "Si", "Ge", "Si", "Si", "Si", "Ge", "Ge", "Ge", "Ge", "Ge", "Si", "Si", "Ge", "Ge", "Ge", "Si", "Si", "Ge", "Ge", "Ge", "Si", "Ge", "Ge", "Ge", "Ge", "Si", "Ge", "Ge", "Si", "Ge", "Ge", "Ge", "Ge", "Ge", "Ge", "Si", "Si", "Ge"], "positions_A": [[7.936, 7.959, 0.702], [1.98, 7.94, 2.132], [1.985, 1.984, 3.553], [7.943, 1.984, 4.974], [7.943, 7.943, 6.394], [1.986, 7.942, 7.81], [1.986, 1.985, 9.227], [7.943, 1.985, 10.647], [7.944, 7.943, 12.068], [1.987, 7.944, 13.492], [1.987, 1.993, 14.911], [7.938, 1.994, 16.323], [7.942, 3.952, 0.713], [1.982, 3.972, 2.14], [1.981, 5.957, 3.555], [7.943, 5.958, 4.977], [7.943, 3.97, 6.392], [1.986, 3.971, 7.81], [1.986, 5.957, 9.228], [7.943, 5.957, 10.648], [7.943, 3.971, 12.064], [1.987, 3.969, 13.48], [1.989, 5.949, 14.901], [7.938, 5.949, 16.307], [3.977, 7.933, 0.727], [5.962, 7.94, 2.142], [5.958, 1.985, 3.556], [3.971, 1.985, 4.972], [3.971, 7.941, 6.391], [5.956, 7.942, 7.81], [5.957, 1.985, 9.229], [3.97, 1.985, 10.646], [3.97, 7.943, 12.066], [5.956, 7.944, 13.482], [5.956, 1.987, 14.902], [3.976, 1.992, 16.329], [3.971, 3.979, 0.733], [5.96, 3.972, 2.142], [5.961, 5.956, 3.559], [3.971, 5.957, 4.97], [3.971, 3.972, 6.39], [5.957, 3.971, 7.81], [5.957, 5.957, 9.229], [3.97, 5.958, 10.647], [3.971, 3.97, 12.062], [5.955, 3.969, 13.479], [5.954, 5.955, 14.892], [3.976, 5.951, 16.322], [-0.002, 7.935, 17.713], [1.975, 7.92, 19.137], [1.954, 1.975, 20.549], [7.939, 1.988, 21.942], [7.914, 0.008, 23.251], [1.981, 7.915, 24.603], [1.981, 2.014, 25.986], [7.937, 1.986, 27.402], [7.916, 3.98, 17.75], [1.981, 3.992, 19.156], [1.981, 5.966, 20.514], [7.939, 5.953, 21.879], [0.025, 3.962, 23.257], [1.955, 3.999, 24.624], [1.976, 5.932, 25.976], [7.937, 5.958, 27.338], [3.973, 7.94, 17.734], [5.968, 7.922, 19.144], [5.99, 2.014, 20.527], [3.977, 1.961, 21.92], [4.0, 7.925, 23.271], [5.961, 7.914, 24.602], [5.96, 1.954, 25.978], [3.975, 1.991, 27.395], [3.998, 3.974, 17.762], [5.962, 3.992, 19.147], [5.964, 5.931, 20.492], [3.976, 5.982, 21.854], [3.944, 3.989, 23.276], [5.987, 3.998, 24.624], [5.964, 5.985, 25.97], [3.974, 5.952, 27.331], [0.005, 7.924, 28.777], [1.98, 7.911, 30.197], [1.957, 1.987, 31.583], [7.937, 1.99, 32.962], [7.909, 3.992, 28.795], [1.982, 4.0, 30.187], [1.985, 5.953, 31.571], [7.937, 5.95, 32.92], [3.965, 7.927, 28.777], [5.961, 7.912, 30.186], [5.985, 2.013, 31.558], [3.977, 1.988, 32.959], [4.003, 3.988, 28.799], [5.959, 4.001, 30.194], [5.957, 5.932, 31.547], [3.976, 5.953, 32.919]]}, "run_times": ["r²SCAN+rVV10 relaxation of a strained layer in VASP, 2 runs (4 to 32 atoms): 118 to 2,490 s each on 16 vCPUs (AMD EPYC).", "r²SCAN and HSE06 levels of a strained layer in VASP, 2 runs (4 to 32 atoms): 287 to 3,284 s each on 16 vCPUs (AMD EPYC).", "r²SCAN levels of a strained layer, without and with spin–orbit coupling, in VASP, 2 runs (4 to 32 atoms): 84 to 972 s each on 16 vCPUs (AMD EPYC).", "r²SCAN relaxation of the superlattice in VASP (96 atoms): 3,321 s on 60 vCPUs (AMD EPYC)."]}